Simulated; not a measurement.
{"formula": "RaSrY4O8", "space_group": "Pmc2_1", "property": "relaxed structure and formation energy", "method": {"name": "r²SCAN", "program": "dft", "known_error": "On oxides and halides in our tests, it missed measured formation enthalpies by 0.07 eV per atom and volumes by 1% on average."}, "notes": ["A learned potential took the relaxation's first steps, and DFT finished it. No distortion of lower symmetry was looked for, except any that an order of spins or orbitals brings, so the crystal may be unstable against one.", "The values with spin–orbit coupling rest on a further run, with no atom moved. All the others leave it out.", "The hull is built from a list of measured and predicted phases of these elements, in the same method. Most of those were relaxed by a learned potential and then loosely by DFT, which in a few left the potential's cell as it was.", "In our tests the cohesive energies of 22 transition metals missed by 0.4 eV per atom on average, and a compound carries its elements' errors in proportion.", "A label such as Y1 counts that element's sites, in the structure's order.", "The formation energy is relative to bcc Ra, fcc Sr (ferromagnetic in r²SCAN, unlike the real metal; the moments lower that metal by about 8 meV per Sr atom), hcp Y (ferromagnetic in r²SCAN, unlike the real metal; the moments lower that metal by about 40 meV per Y atom) and O₂ molecules.", "Our list of phases has no other structure of this formula, so none was compared.", "Nearly all the compounds of Ra from which the hull is built are copies of like elements' compounds, so a missing competing phase is likelier than usual.", "Radium has no stable isotope, so this crystal is radioactive.", "The gap in r²SCAN is typically 20 to 30% too narrow, by our tests."], "values": {"formation_energy_eV_per_atom": -3.557, "energy_above_hull_meV_per_atom": 12, "cohesive_energy_eV_per_atom": 6.59, "band_gap_eV": 4.13, "gap_is_direct": true, "least_direct_gap_eV": 4.13, "density_g_per_cm3": 6.14, "volume_Å3_per_atom": 15.4, "magnetic_order": "none", "formation_energy_with_spin_orbit_eV_per_atom": -3.558, "band_gap_with_spin_orbit_eV": 4.11, "least_direct_gap_with_spin_orbit_eV": 4.11, "dimensions_of_bonding": 3, "is_polar": true, "nearest_neighbours_Å": {"Y–O": 2.21, "Sr–O": 2.62, "Ra–O": 2.76}, "neighbours": {"Ra": "8 O at 2.76 to 2.95 Å", "Sr": "8 O at 2.62 to 2.95 Å", "Y1, Y2, Y3 and Y4": "6 O at 2.21 to 2.40 Å [YO₆ octahedron, angles 78 to 108°]", "O1 and O7": "3 Y at 2.28 to 2.40 Å and 2 Ra at 2.76 to 2.91 Å", "O2": "3 Y (1 at 2.33 and 2 at 2.36 Å) and 2 Sr at 2.62 Å", "O3 and O4": "3 Y at 2.25 to 2.36 Å and 2 Sr at 2.63 to 2.79 Å", "O5 and O6": "3 Y at 2.24 to 2.31 Å and 2 Ra at 2.78 to 2.95 Å", "O8": "3 Y at 2.21 Å and 2 Sr at 2.83 and 2.95 Å"}, "shortest_distances_of_other_pairs_Å": {"Sr–Y": 3.35, "Ra–Ra": 3.45, "Sr–Sr": 3.45, "Y–Y": 3.45, "Ra–Y": 3.45}, "lowest_mixture_of_other_formulas": [{"formula": "SrY2O4", "space_group": "Pnma", "share_of_atoms": 0.5, "formation_energy_eV_per_atom": -3.626, "structure_is_from": "the Materials Project"}, {"formula": "Ra3Y4O9", "space_group": "R32", "share_of_atoms": 0.381, "formation_energy_eV_per_atom": -3.401, "structure_is_by_analogy": true}, {"formula": "Y2O3", "space_group": "Ia-3", "share_of_atoms": 0.119, "formation_energy_eV_per_atom": -3.871, "structure_is_from": "the Materials Project"}], "energy_above_that_mixture_meV_per_atom": 12}, "structure": {"cell": {"a": 3.445, "b": 12.111, "c": 10.337}, "sites": [["Ra", "2a", 0, 0.0995, 0], ["Sr", "2b", 0.5, 0.3986, 0.493], ["Y", "2a", 0, 0.146, 0.6704], ["Y", "2a", 0, 0.3641, 0.1701], ["Y", "2b", 0.5, 0.1464, 0.3261], ["Y", "2b", 0.5, 0.3675, 0.8195], ["O", "2a", 0, 0.0347, 0.2664], ["O", "2a", 0, 0.2749, 0.3694], ["O", "2a", 0, 0.3321, 0.6689], ["O", "2a", 0, 0.4224, 0.9567], ["O", "2b", 0.5, 0.0961, 0.5374], ["O", "2b", 0.5, 0.1825, 0.813], ["O", "2b", 0.5, 0.2374, 0.1325], ["O", "2b", 0.5, 0.4666, 0.2312]], "relaxed_in": "r²SCAN", "before_relaxation": {"source": "a guess, made by putting other elements into another crystal's structure, with its cell estimated from like compounds, by learned potentials and a fit to DFT's volumes", "space_group": "Pmc2_1", "cell": {"a": 3.454, "b": 12.094, "c": 10.297}, "sites": [["Ra", "2a", 0, 0.1, 0], ["Sr", "2b", 0.5, 0.3973, 0.4956], ["Y", "2a", 0, 0.1484, 0.6691], ["Y", "2a", 0, 0.3665, 0.172], ["Y", "2b", 0.5, 0.1474, 0.3269], ["Y", "2b", 0.5, 0.3679, 0.8239], ["O", "2a", 0, 0.0344, 0.2652], ["O", "2a", 0, 0.273, 0.3708], ["O", "2a", 0, 0.3342, 0.672], ["O", "2a", 0, 0.4242, 0.9596], ["O", "2b", 0.5, 0.098, 0.538], ["O", "2b", 0.5, 0.1819, 0.8133], ["O", "2b", 0.5, 0.2385, 0.13], ["O", "2b", 0.5, 0.4657, 0.2367]]}}, "notes_on_the_results": {"notes": ["Through its 8 O, Ra shares faces with 2 Ra and 2 Y, edges with 5 Y, and corners with 2 Ra and 8 Y. Through its 8 O, Sr shares faces with 2 Sr and 2 Y, edges with 5 Y, and corners with 2 Sr and 8 Y. Through its 6 O, each Y shares faces with 0 to 2 Ra and 0 to 2 Sr, edges with 0 to 4 Ra, 0 to 4 Sr and 4 Y, and corners with 0 to 4 Ra, 0 to 4 Sr and 4 Y (Y–O–Y 120 to 131°).", "The relaxed crystal is itself among the listed phases, one built by analogy with a form of BaSrY₄O₈.", "No moments survive from a start with parallel spins.", "The band gap is direct, at Γ."]}, "run_times": {"relaxation_and_ground_state": ["The learned potential PET-MAD, first guess at the structure, which DFT may not use (28 atoms): 20 s on 4 vCPUs (AMD EPYC).", "r²SCAN single point, 2 runs (28 atoms): 58 s (20 k-points) and 2.5 min (24 k-points, spin-polarised) on 4 vCPUs (Intel Xeon).", "r²SCAN single point (28 atoms, 108 k-points): 54 s on 16 vCPUs (Intel Xeon).", "r²SCAN relaxation (28 atoms, 24 k-points, 10 steps): 2.2 min on 16 vCPUs (Intel Xeon).", "r²SCAN single point with band energies (28 atoms, 24 k-points, bands at 52 k-points): 66 s on 16 vCPUs (Intel Xeon).", "r²SCAN single point with band energies (28 atoms, 24 k-points, bands at 4 k-points): 53 s on 4 vCPUs (Intel Xeon).", "r²SCAN+SOC single point with band energies (28 atoms, 20 k-points, bands at 9 k-points): 4.0 min on 16 vCPUs (Intel Xeon).", "Together these used 2.5 vCPU-hours."]}}